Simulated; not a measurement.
{"formula": "Hg2Cd2ZnTe5", "space_group": "I-4m2", "property": "point defect", "of": {"defect": "Cd vacancy"}, "method": {"name": "r²SCAN+rVV10 supercell at one k-point, searched from several starting structures in PBEsol, corrected for its size, and set against HSE06's band edges", "program": "VASP 6.6.1, with our DFT code for the band edges and the permittivity, and pydefect 0.10.1 for the correction"}, "notes": ["Charges from +4 to −2 were calculated, in a supercell of 50 atoms whose images lie 10.1 Å apart. There, at one mean-value k-point, away from Γ, VASP relaxed 29 defect structures with PBEsol, and then, with r²SCAN+rVV10, the best at each charge that the defect held. A relaxation stops, often at its first step in the second functional, once it is predicted to gain under 4 meV more in the first or 8 meV in the second, and that gain is counted. One that runs out of steps may have up to 50 meV left. The size correction (after Kumagai and Oba) uses a static permittivity taken as 12.7 to 14.3 by axis. In our DFT code's perturbation theory with r²SCAN a polar vibration is too near zero in frequency to fix the permittivity, and that vibration is taken as real and very soft. That functional gives this crystal a direct gap of only 0.49 eV, so the permittivity is a rough one, from a coarse k-mesh that avoids the points of high symmetry.", "At a charge of 0 or above, the vacancy's holes can bond the anions around it in many ways. So further starting structures brought those anions together, or moved one towards the empty site. The most promising new structures, if any, were also relaxed in r²SCAN+rVV10, and count where it finds them clearly lower. A still lower one isn't ruled out.", "Only the nearest neighbours are listed, so longer bonds may be left out.", "The remaining notes are on the crystal's structure and ground state.", "The ground state's two gaps alone don't show whether spin–orbit coupling has inverted the bands.", "With spin–orbit coupling a gap in r²SCAN+rVV10 is usually too narrow, unless the bands are inverted, so it needn't be nearer the real one than the gap without."], "caution": "Some of these results are doubtful; see the notes after them.", "values": {"host_band_gap_eV": 0.88, "stable_charges": [0, -2], "further_charges_may_be_stable": true, "transition_levels": [{"charges": "0/-2", "above_valence_band_eV": 0.16, "below_conduction_band_eV": 0.72}], "formation_energy_with_fermi_level_at_valence_band_top_eV": {"+4": 2.26, "+3": 1.87, "+2": 1.73, "0": 1.49, "-2": 1.81}, "formation_energy_with_fermi_level_in_mid_gap_eV": 0.93, "growth_for_these_energies": {"favours_the_defect": "most", "chemical_potentials_from_elements_at_0_K_eV": {"Cd": -1.03}, "in_equilibrium_with": ["the phases into which the crystal would decompose, in its place", "elemental Te", "solid CdTe from the Materials Project"]}, "opposite_growth": {"chemical_potentials_from_elements_at_0_K_eV": {"Cd": -0.71}, "in_equilibrium_with": ["the phases into which the crystal would decompose, in its place", "elemental Hg", "solid CdTe from the Materials Project", "solid HgTe from the Materials Project"], "adds_to_formation_energy_eV": 0.32}}, "structure": {"cell": {"a": 4.536, "c": 32.356}, "sites": [["Hg", "4e", 0, 0, 0.1985], ["Cd", "4e", 0, 0, 0.4046], ["Zn", "2a", 0, 0, 0], ["Te", "2c", 0, 0.5, 0.25], ["Te", "4f", 0, 0.5, 0.0438], ["Te", "4f", 0, 0.5, 0.6467]], "relaxed_in": "r²SCAN+rVV10", "starting_structure": "a calculated one, made by putting other elements into a structure from the Materials Project or the Crystallography Open Database and relaxing it with the learned potential PET-OMat"}, "ground_state": {"method": "r²SCAN+rVV10", "program": "our DFT code", "energy_above_hull_meV_per_atom": 11, "magnetic_order": "none"}, "notes_on_the_results": {"notes": ["Aligned by the mean electrostatic potential, HSE06's valence-band top lies 0.21 eV below r²SCAN+rVV10's, and its conduction-band bottom 0.21 eV above r²SCAN+rVV10's, whose gap is 0.45 eV with the supercell's settings. These values leave out spin–orbit coupling, which narrows the ground state's gap by 0.24 eV. Unless it is said below, a deep level stays put while those edges move, so its depth changes by that edge's shift.", "The level (0/−2) takes more than one electron at once, but there the charge −1 lies 0.01 eV higher by a hydrogen-like estimate, so near that a negative U isn't shown. No positive state was found to be stable in the gap (though the crossing (+2/0) lies only 0.12 eV inside the valence band).", "At a charge of −2, its 4 nearest Te (at first 2.81 Å away) move about 0.3 Å inwards. At a charge of 0, its 4 nearest Te (at first 2.81 Å away) move by 0.3 to 0.7 Å inwards, and two Te have formed a bond of 2.84 Å.", "At a charge of +2 it or the atoms near it can rearrange, but the best such structure that was found misses being stable by 0.24 eV where it comes nearest: one Te atom nearby moves 3.4 Å, into the empty site, and then has 3 Te at 2.91 to 2.99 Å.", "These energies put the crystal 11 meV per atom above its competing phases of other formulas, which is within the functional's error, so it is taken as level with them, which narrows the chemical potentials' range or fixes them.", "With the Fermi level at the valence-band top, the formation energy is 2.58 eV at a charge of +1. By these runs that charge is never stable, and in a larger cell the defect may not keep it.", "The remaining notes are on the crystal's structure and ground state.", "In r²SCAN+rVV10, a gap as narrow as this crystal's is often half the real one, or less."], "on_the_method": {"known_error": "This sort of defect wasn't checked systematically, but donors' levels deeper than 0.1 eV were 0.4 eV from measured ones on average, and anion vacancies' 0.6 eV; formation energies were 0.5 eV off for Schottky and Frenkel pairs, nearly all in halides, and a like calculation of neutral oxygen vacancies was 0.8 eV off."}}, "run_times": {"this_property": ["Our DFT code, r²SCAN single point, 2 runs (10 atoms): 9 s (25 k-points) and 17 s (128 k-points) on 4 vCPUs (AMD EPYC).", "Our DFT code, r²SCAN single point with band energies, 2 runs (10 atoms, 81 k-points): 14 s (bands at 3 k-points) and 31 s (bands at 53 k-points) on 4 vCPUs (AMD EPYC).", "Our DFT code, HSE06 single point with band energies (10 atoms, 49 k-points, bands at 1 k-point): 2.0 min on 16 vCPUs (AMD EPYC).", "Our DFT code, r²SCAN single point with band energies (10 atoms, 81 k-points, bands at 4 k-points): 22 s on 4 vCPUs (Intel Xeon Platinum 8259CL).", "Our DFT code, r²SCAN DFPT permittivity and Born charges with their ground state (10 atoms, 25 k-points): 2.9 min on 16 vCPUs (Intel Xeon).", "Our DFT code, r²SCAN DFPT Γ-point phonons with their ground state (10 atoms, 25 k-points): 82 min on 4 vCPUs (Intel Xeon 6975P-C).", "pydefect, finite-size charge corrections, 26 runs: 2 to 3 s each on 4 vCPUs (AMD EPYC), summing to 57 s.", "Its runs, timed or not, include those on the perfect crystal, and any on an element, but not those behind its hull of competing phases."]}}